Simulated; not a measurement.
{"formula": "YP5O14", "space_group": "C2/c", "property": "point defect", "of": {"defect": "Hf on Y's site", "site": ["Y", "4e", 0, 0.4684, 0.25]}, "method": {"name": "r²SCAN supercell at one k-point, searched from several starting structures in PBEsol, corrected for its size, and set against HSE06's band edges", "program": "VASP 6.6.1, with our DFT code for the band edges and the permittivity, and pydefect 0.10.1 for the correction"}, "notes": ["Only the nearest neighbours are listed, so longer bonds may be left out.", "The remaining notes are on the crystal's structure and ground state.", "The gap in r²SCAN is typically 20 to 30% too narrow, by our tests."], "caution": "Some of these results are doubtful; see the notes after them.", "values": {"stable_charges": null, "transition_levels": null, "formation_energy_with_fermi_level_at_valence_band_top_eV": null, "formation_energy_with_fermi_level_in_mid_gap_eV": null}, "structure": {"cell": {"a": 12.919, "b": 12.791, "c": 12.467, "beta": 91.43}, "sites": [["Y", "4e", 0, 0.0201, 0.25], ["Y", "4e", 0, 0.4684, 0.25], ["P", "8f", 0.0239, 0.3486, 0.5336], ["P", "8f", 0.146, 0.034, 0.9996], ["P", "8f", 0.1488, 0.1683, 0.6029], ["P", "8f", 0.1779, 0.2483, 0.2605], ["P", "8f", 0.1823, 0.3632, 0.8906], ["O", "8f", 0.0239, 0.3983, 0.4273], ["O", "8f", 0.0602, 0.4028, 0.6327], ["O", "8f", 0.0769, 0.0655, 0.087], ["O", "8f", 0.0855, 0.2393, 0.5223], ["O", "8f", 0.0899, 0.1287, 0.693], ["O", "8f", 0.0918, 0.3019, 0.9437], ["O", "8f", 0.113, 0.038, 0.8863], ["O", "8f", 0.1161, 0.1549, 0.2844], ["O", "8f", 0.1291, 0.3491, 0.2322], ["O", "8f", 0.1527, 0.4516, 0.8219], ["O", "8f", 0.1935, 0.0822, 0.5273], ["O", "8f", 0.2419, 0.2731, 0.8348], ["O", "8f", 0.2441, 0.2375, 0.636], ["O", "8f", 0.2496, 0.3966, 0.9916]], "relaxed_in": "r²SCAN", "starting_structure": "a calculated one from the Materials Project"}, "ground_state": {"method": "r²SCAN", "program": "our DFT code", "energy_above_hull_meV_per_atom": 0, "magnetic_order": "none"}, "notes_on_the_results": {"notes": ["Charges from +1 to −3 were calculated, in a supercell of 80 atoms whose images lie 9.1 Å apart. There, at one mean-value k-point, away from Γ, VASP relaxed 21 defect structures with PBEsol, and then, with r²SCAN, the best at each charge that the defect held. A relaxation stops, often at its first step in the second functional, once it is predicted to gain under 4 meV more in the first or 8 meV in the second, and that gain is counted. One that runs out of steps may have up to 50 meV left. The size correction (after Kumagai and Oba) uses a static permittivity of 5.6 to 6.1 by axis. Of two sites it is on the one that is lowest at a charge of +1, by 0.05 eV in PBEsol. Its other charges were started only there, and on another site its levels may differ.", "The band edges are HSE06's, by our DFT code, 7.5 eV apart. Aligned by the mean electrostatic potential, HSE06's valence-band top lies 0.85 eV below r²SCAN's, and its conduction-band bottom 0.41 eV above r²SCAN's, whose gap is 6.24 eV with the supercell's settings. Unless it is said below, a deep level stays put while those edges move, so its depth changes by that edge's shift.", "The defect's levels aren't settled, since at a charge of −2 and −3 the whole cell rearranged. Started from the same rearrangement, the perfect supercell gains nothing that matters in PBEsol, so the rearrangement is the defect's own, and reaches too far for this cell.", "The study goes on without counting those runs of the defect, so none of the numbers below is settled. As the Fermi level rises through the gap, the defect's charge goes from +1 to −1, then −3. (+1/−1) lies 5.11 eV above the valence-band top and 2.39 eV below the conduction-band bottom. It takes more than one electron at once (negative U), and there the charge 0 lies 0.59 eV higher. (−1/−3) lies 6.26 eV above the valence-band top and 1.24 eV below the conduction-band bottom. It takes more than one electron at once (negative U), and there the charge −2 lies 0.59 eV higher. A missing state could only deepen the donor level.", "At a charge of +1, it has 8 O at 2.13 to 2.32 Å, where Y had 8 O at 2.28 to 2.40 Å. At a charge of −1, it has 8 O at 2.01 to 2.42 Å, where Y had 8 O at 2.28 to 2.40 Å, and 2 O atoms have moved 1.0 to 1.3 Å off their sites. At a charge of −3, it has 8 O at 2.09 to 2.47 Å, where Y had 8 O at 2.28 to 2.40 Å, and 8 O atoms have moved 0.8 to 1.0 Å off their sites.", "Formation energy, not settled: 0.47 eV with the Fermi level in mid-gap (−3.28 eV at the valence-band top and −3.03 eV at the conduction-band bottom), under the conditions of growth that favour the defect most, with chemical potentials, counted from the elements at 0 K, of −8.10 eV for Hf and −9.29 eV for Y, in equilibrium with elemental P, solid P₂O₅ from the Materials Project and solid HfP₂O₇ from the Materials Project. Where the energy is below zero, the defect would form until it had moved the Fermi level.", "At a charge of −2 and −3 at least one starting structure didn't settle, or rearranged the whole cell, and is left out. Where Hf has a partly filled d or f shell, its levels are less sure, since r²SCAN misplaces such a shell.", "These further numbers aren't settled. States at a charge of −2 and −3 aren't counted, since the whole cell rearranged. If they are counted, then by r²SCAN's own states, at +1, 0, −1, −2 and −3, (−1/−3) lies 1.87 eV below the conduction-band bottom, and the uncounted state at a charge of −2 misses being stable by 0.49 eV."], "on_the_method": {"known_error": "Twenty donors' levels were 0.15 eV from measured ones on average, but the seven deeper than 0.1 eV were 0.4 off and the worst 1.4; formation energies were 0.5 eV off for Schottky and Frenkel pairs, nearly all in halides, and a like calculation of neutral oxygen vacancies was 0.8 eV off."}}, "run_times": {"this_property": ["Our DFT code, r²SCAN single point (80 atoms, 12 k-points): 15 s on 16 vCPUs (AMD EPYC).", "Our DFT code, HSE06 single point with band energies (80 atoms, 9 k-points, bands at 1 k-point): 5.8 min on 32 vCPUs (AMD EPYC).", "Our DFT code, r²SCAN single point with band energies (80 atoms, 30 k-points, bands at 4 k-points): 22 s on 16 vCPUs (AMD EPYC).", "Our DFT code, r²SCAN DFPT Γ-point phonons, permittivity and Born charges with their ground state (80 atoms, 12 k-points, further k-points of its own for the field's response): 7.9 min on 16 vCPUs (AMD EPYC).", "pydefect, finite-size charge corrections, 24 runs: 2 to 3 s each on 4 vCPUs, summing to 51 s.", "Its runs, timed or not, include those on the perfect crystal, and any on an element, but not those behind its hull of competing phases."]}}